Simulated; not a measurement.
{"formula": "BaS", "space_group": "P6_3/mmc", "property": "electric field gradients and quadrupole couplings", "method": {"name": "r²SCAN+rVV10", "program": "dft", "known_error": "In our tests on 74 crystals, 83 quadrupole couplings of various elements lay typically 10% from the measured ones, and within 25% four times in five, though small ones can be far off."}, "notes": ["The gradients are for atoms at rest. Vzz is the tensor's principal value of largest size. A coupling is the size of eQVzz/h, for the isotope's tabulated quadrupole moment Q (Stone, IAEA, INDC(NDS)-0833, 2021).", "The remaining notes are on the crystal's structure and ground state.", "The gap in r²SCAN+rVV10 is typically 20 to 30% too narrow, by our tests."], "values": {"sites": {"Ba": {"Vzz_1e21_V_per_m2": -8.01, "asymmetry": 0.0, "isotope": "137Ba", "quadrupole_coupling_size_MHz": 45.7, "highest_NQR_line_MHz": 22.9}, "S": {"Vzz_1e21_V_per_m2": -0.73, "asymmetry": 0.0, "Vzz_axis": "along c", "isotope": "33S", "quadrupole_coupling_size_MHz": 1.22, "highest_NQR_line_MHz": 0.612}}}, "structure": {"cell": {"a": 4.376, "c": 7.742}, "sites": [["Ba", "2c", "1/3", "2/3", 0.25], ["S", "2a", 0, 0, 0]], "relaxed_in": "r²SCAN+rVV10", "starting_structure": "a calculated one from the Open Quantum Materials Database"}, "ground_state": {"method": "r²SCAN+rVV10", "program": "dft", "energy_above_hull_meV_per_atom": 64, "magnetic_order": "none"}, "notes_on_the_results": {"notes": ["By Löwdin's projections, S's p orbital along the axis of Vzz holds 1.60 electrons, and the two across it 1.61 each on average. These counts move charge from anions to cations, so they compare only between sites with like neighbours, and to about 0.03 electron. In our tests an imbalance of under 0.2 electron followed the gradient poorly.", "The remaining notes are on the crystal's structure and ground state.", "The crystal lies 64 meV per atom above another structure of this formula, a measured one (COD 9008600) in space group Fm-3m."]}, "run_times": {"this_property": ["r²SCAN+rVV10 single point with electric field gradients (4 atoms, 405 k-points): 6 s on 4 vCPUs (Intel Xeon).", "r²SCAN+rVV10 single point (4 atoms, 405 k-points): 6 s on 4 vCPUs (Intel Xeon).", "Together these used 48 vCPU-seconds."]}}